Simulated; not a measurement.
{"formula": "RbFeCl4", "space_group": "Pnma", "property": "refractive index and optical absorption", "method": {"name": "r²SCAN+U+rVV10 by independent particles, moved to HSE06's gap, without excitons, local fields, phonons or spin–orbit coupling", "program": "dft", "known_error": "We have no test on magnets, and in our tests on 54 other crystals with direct gaps over 1.2 eV, it missed the refractive index measured below the gap by 3% on average."}, "notes": ["In a magnet one shift for all transitions is crude, and those within an ion's own shell, which colour many such crystals, are missing.", "The onsets share the error of HSE06's gap. In our tests on 44 magnetic insulators of 3d metals, HSE06 missed the measured gap, mostly an edge of absorption, by 0.7 eV on average, and was usually too wide.", "The remaining notes are on the crystal's structure and ground state.", "In our tests on five chlorides and bromides, the gap in r²SCAN with a U was up to 1.5 eV too narrow.", "r²SCAN+U+rVV10 can choose the wrong magnetic order, or give one to a crystal that really has none."], "values": {"refractive_index_at_long_wavelengths": 1.73, "electronic_permittivity": 2.98, "refractive_index_at_589_nm": 1.78, "refractive_index_at_589_nm_by_polarisation": {"along a": 1.79, "along b": 1.77, "along c": 1.78}, "birefringence_at_long_wavelengths": 0.015, "birefringence_at_589_nm": 0.016, "abbe_number": 17, "onset_of_direct_absorption_at_1_per_μm_eV": 3.77, "onset_above_band_gap_eV": 0.07, "onset_of_direct_absorption_at_10_per_μm_eV": 3.91, "direct_absorption_at_589_nm_per_μm": 0, "efficiency_of_an_ideal_solar_cell_0.5_μm_thick_by_direct_absorption_percent": 0.4}, "structure": {"cell": {"a": 10.958, "b": 7.025, "c": 9.267}, "sites": [["Rb", "4c", 0.1848, 0.25, 0.1882], ["Fe", "4c", 0.0682, 0.25, 0.6886], ["Cl", "4c", 0.2364, 0.25, 0.5585], ["Cl", "4c", 0.4005, 0.25, 0.9421], ["Cl", "8d", 0.0739, -0.0021, 0.8303]], "relaxed_in": "r²SCAN+U+rVV10 (U = 2.5 eV on Fe)", "starting_structure": "a measured one from the Crystallography Open Database"}, "ground_state": {"method": "r²SCAN+U+rVV10", "program": "dft", "energy_above_hull_meV_per_atom": 0, "magnetic_order": "antiferromagnetic"}, "notes_on_the_results": {"notes": ["Every transition is moved up by 0.87 eV, which makes the least direct gap 3.69 eV, as in HSE06. That is also its band gap.", "The transition across r²SCAN+U+rVV10's least direct gap, at Γ, is weak: its Kane energy 2|p|²/m is 0.05 eV, as a mean over polarisations (0.00 along a, 0.15 along b and 0.00 along c). That is summed over the 2 transitions within about 0.03 eV of the lowest. No transition at that point up to 3.0 eV higher has a mean Kane energy of 1 eV.", "Some polarisation reaches 1 per μm at 3.70 eV, and at 3.78 eV all of them do, a spread of 0.08 eV. By axis, it is first reached at 3.78 eV along a, 3.70 eV along b and 3.78 eV along c.", "Up to 11 eV, the mean ε₂, smoothed, has 5 peaks, of which the lowest in energy and the most prominent are 3.5 at 4.2 eV, 1.4 at 6.0 eV, 2.0 at 7.0 eV and 3.2 at 9.9 eV.", "The remaining notes are on the crystal's structure and ground state.", "An atom of Fe has a shortest bond of 2.20 Å, against 2.04 in the starting structure."]}, "run_times": {"this_property": ["HSE06 single point with band energies (24 atoms, 12 k-points, bands at 9 k-points, spin-polarised): 2.7 min on 32 vCPUs (AMD EPYC).", "r²SCAN+U+rVV10 single point with independent-particle optics, 2 runs (24 atoms, 60 k-points, spin-polarised): 1.7 min (1 k-point for the optics, 73 empty bands) and 26 min (145 empty bands) on 16 vCPUs (AMD EPYC).", "Together these used 8.7 vCPU-hours."]}}